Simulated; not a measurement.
{"formula": "LaMgCuGe2", "space_group": "I-4m2", "property": "plasma frequency and Fermi velocity", "method": {"name": "r²SCAN", "program": "The DFT code and BoltzTraP2 26.3.1", "known_error": "In our tests on 28 metals, its plasma frequencies missed the measured ones by 13% in the median and were mostly too high, most of all in the magnets Fe and FeSn, at 1.7 and 2.6 times the measured."}, "notes": ["BoltzTraP2 interpolated the bands from 1224 irreducible k-points. The sums over the Fermi surface are at 300 K, without spin–orbit coupling. The plasma frequency is Drude's, unscreened. All electrons are taken to have one mean free path λ, which isn't calculated. Correlations that make electrons heavier are left out."], "structure": {"cell": {"a": 4.282, "c": 10.928}, "sites": [["La", "2a", 0, 0, 0], ["Mg", "2c", 0, 0.5, 0.25], ["Cu", "2d", 0, 0.5, 0.75], ["Ge", "4e", 0, 0, 0.3847]], "relaxed_in": "r²SCAN", "starting_structure": "a calculated one from the Open Quantum Materials Database"}, "values": {"plasma_frequency_eV": 3.15, "rms_fermi_velocity_1e5_m_per_s": 3.83, "resistivity_times_mean_free_path_1e-16_ohm_m2": 21.7, "lowest_plasma_frequency_eV": 2.93, "highest_plasma_frequency_eV": 3.54, "resistivity_times_mean_free_path_along_best_axis_1e-16_ohm_m2": 15.1, "resistivity_times_mean_free_path_along_worst_axis_1e-16_ohm_m2": 27.8}, "ground_state": {"method": "r²SCAN", "program": "dft", "energy_above_hull_meV_per_atom": 54, "magnetic_order": "none"}, "notes_on_the_results": {"notes": ["The plasma frequency is 2.93 eV in the ab plane and 3.54 along c, with a root mean square of 3.15. On their own k-mesh, these sums have 0.52 states per eV and atom at the Fermi level.", "The resistivity times λ is 27.8 × 10⁻¹⁶ Ω m² in the ab plane and 15.1 along c, with a harmonic mean of 21.7."]}, "run_times": {"this_property": ["r²SCAN single point with band energies, 5 runs (5 atoms, 512 k-points): from 17 s (bands at 89 k-points) to 25 s (bands at 320 k-points) on 4 vCPUs (AMD EPYC), summing to 1.8 min.", "r²SCAN single point with band energies, 2 runs (5 atoms, 512 k-points): 11 s (bands at 1,224 k-points) and 12 s (bands at 444 k-points) on 16 vCPUs (AMD EPYC).", "BoltzTraP2, band interpolation and Boltzmann transport, 4 runs (5 atoms): from 5 s (3 bands, 89 irreducible k-points) to 13 s (4 bands, 1,224 irreducible k-points) on 4 vCPUs (AMD EPYC), summing to 30 s.", "Together these used 15 vCPU-minutes."]}}